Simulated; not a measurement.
{"fragment": "SiH3Cl", "formula": "SiH3Cl", "covered_by": "CH3*, 6 in the cell, or 3.8 a nm²", "face": "PtSi(011)", "about": "Part of a network of reactions for the thermal atomic layer deposition of PtSi on itself. The slab was cut from the crystal at rev-vdW-DF2's lattice (a = 5.657, b = 3.626, c = 5.967 Å), and is 8.2 Å thick, with its lowest 50% of atoms held and Si outermost. In rev-vdW-DF2 it had the lowest surface energy of 37 endings of 9 low-index faces that aren't polar, each in its smallest cell, at chemical potentials midway between those of the film's equilibria with its two neighbouring solids. In rev-vdW-DF2's tests of this slab with Cl, CO and an adatom, a finer k-mesh than the energies' moved an energy of adsorption by up to 0.02 eV (1.4%), and more held layers by 0.11 eV (9.7%), where the percentages are of those energies' mean size.", "method": "Plane-wave PAW DFT in our DFT code. rev-vdW-DF2 made the structures and vibrations, from starts that learned potentials proposed, and r²SCAN+rVV10, optB88-vdW and RPBE are single points on those structures. optB88-vdW is close kin to rev-vdW-DF2, so their agreement shows little. RPBE has no dispersion, so it binds large fragments too weakly, to the slab and to each other. A star marks what is adsorbed. Energies are electronic, with no zero-point energy unless they say so. PET-MAD ran with D3 dispersion. The slab is Pt48Si48, with its lowest 48 atoms held, in a cell of 1.58 nm² by 25 Å, with a dipole correction. Its k-mesh is 2×2 shifted for structures and 2×2 shifted for energies, which are extrapolated from a Gaussian smearing of 0.2 eV. Each energy had a search for lower electronic states. rev-vdW-DF2's also tested for a magnet, and the other methods have spin only where it found one. In a bond or a structure the slab's atoms are marked (s) and the layer's (l), and z is from the slab's highest atom under the layer alone. Atoms count as bonded within 1.22 times the sum of their covalent radii plus 0.1 Å, and hollows of different stacking aren't told apart. Wavenumbers are with the slab held still, so by the reduced mass the stretch of a bond to one of its atoms is too low, by up to about half where that atom is much the lighter. The layer is held still too, so the stretch of a heavy atom's bond to one of its light atoms can be several times too low. The layer's copies are spectators, and whatever the equation names is added to them. Every structure has that same count, which stay whole on the slab but are arranged anew, and its energy is taken against the layer alone, as its own search arranged it, which needn't be the lowest way. What is added can squeeze the spectators into the rest of a small cell, which can cost more than on a wide face at this coverage. Only a metal atom that is added, bare or in a complex, may bond to spectators, and not if one of its ligands is their like. Any other bond to one counts as another species, and so as another step. Whether such a layer would form, or last at a process's temperature, isn't tested here.", "the_layer_alone_in_rev-vdW-DF2": {"copies_by_their_bonds": {"C to 1 Si": 6}}, "known_errors": ["Against 9 binding energies of H, O and small molecules on Ru, Rh and Ir, derived from measurements, the mean absolute error was 0.33 eV (29% of the mean size) in rev-vdW-DF2, 0.49 (43%) in r²SCAN+rVV10, 0.33 (29%) in optB88-vdW and 0.29 (25%) in RPBE. In rev-vdW-DF2, all of them were too strong. RPBE's error is mostly that of NH₃ and two alkanes, which it binds too weakly or not at all. In rev-vdW-DF2, 7 differences between them of over 0.2 eV (0.61 on average) were 25% off, and 100% had the right sign. So rev-vdW-DF2 missed our pass mark (0.2 eV and 25%, with differences under 50% off and 85% right in sign). Trends between faces are barely tested. No measured case had a halogen, a precursor or a large ligand, or was on Mo or a compound.", "That check is of clean faces. Among spectators only two values were checked, water's binding among O on Ru and CO's barrier to burning among O on Rh (with 0.44 of a layer, against the measured 0.5), and the mean absolute error was 0.18 eV (20% of the mean size) in rev-vdW-DF2, 0.33 (37%) in r²SCAN+rVV10, 0.18 (21%) in optB88-vdW and 0.27 (30%) in RPBE. These are too few for a pass.", "A lower arrangement may exist. A fragment that is no step's reactant has seldom had such a start.", "Of 161 random states and tops on covered faces, a search twice as long from another seed found one lower by over 0.1 eV for 29 (18%), by 1.12 eV at most, and only a higher one for 25. It found one for 1 of the 2 that had none.", "In 14 random cases with no spin in the narrower cells, VASP's r²SCAN+rVV10 gave the saddles' heights over their two ends within 0.008 eV of this program's on average (1.0% of their mean size), and 0.04 eV at worst."], "search": "The learned potential PET-MAD relaxed 56 starts, and then 32 changes to the lowest. The starts brought the free molecule down onto the layer or into a hole in it, or took its poses from the clean face, so a lower form may lie behind a barrier. Another learned potential relaxed the lowest again. DFT relaxed 5 of the proposed structures.", "reaction": "SiH3Cl(g) → SiH3Cl*", "its_energy_eV": {"covered": {"rev-vdW-DF2": -0.36, "r²SCAN+rVV10": -0.38, "optB88-vdW": -0.46, "RPBE": 0.22, "range": "0.68 eV, 192% of their mean size (0.10 eV without RPBE)", "signs": "differ, but only by RPBE's"}, "clean": {"rev-vdW-DF2": -0.32, "r²SCAN+rVV10": -0.35, "optB88-vdW": -0.4, "RPBE": 0.19}}, "rise_from_the_clean_face_eV": {"rev-vdW-DF2": -0.04, "r²SCAN+rVV10": -0.03, "optB88-vdW": -0.06, "RPBE": 0.03, "range": "0.09 eV, of values near zero (0.03 eV without RPBE)", "signs": "too near zero to tell"}, "in_rev-vdW-DF2": {"bonded": "it lies clear of the slab", "bonded_on_the_clean_face": "no bond to the slab", "bonds_to_the_slab_Å": "none, and the nearest contact is 3.28 Å", "own_bonds_Å": {"Si1–H2": 1.49, "Si1–H3": 1.49, "Si1–H4": 1.49, "Si1–Cl5": 2.07}, "bader_charge_e": -0.04, "bader_charges_e": {"Si1": 2.68, "H2": -0.65, "H3": -0.65, "H4": -0.65, "Cl5": -0.77}, "work_function_eV": {"the_layer_alone": 4.23, "with_it": 4.25}, "wavenumbers_cm-1": "25 31 42 55 71 149 512 628 632 898 905 921 2156 2172 2178", "to_the_nearest_spectators_Å": ["H3–H(l) 2.68", "H2–H(l) 3.28", "Si1–H(l) 3.49"], "structure_Å": "Si1 0.00 0.00 3.11; H2 -1.08 0.99 3.40; H3 0.77 0.38 1.89; H4 0.91 -0.12 4.29; Cl5 -0.88 -1.85 2.81; H(l) 3.26 1.31 2.22; H(l) -1.04 4.06 2.27; H(l) 2.52 -2.27 2.26"}, "run_times": ["a search for a fragment's layers with the learned potential PET-MAD (176 atoms): 6,573 s on 16 vCPUs (AMD EPYC).", "anneals by molecular dynamics, and relaxations with a learned potential, and not DFT (120 atoms): 118 s on one shared H100.", "relaxations with a learned potential, and not DFT, 2 runs (120 to 125 atoms): 1 to 2 s each on one shared H100.", "rev-vdW-DF2 relaxation of a slab in our DFT code, 9 runs (120 to 125 atoms): 216 to 783 s each on 16 vCPUs (AMD EPYC, Intel Xeon).", "rev-vdW-DF2 single point on a slab in our DFT code, with a search for lower electronic states, 3 runs (120 to 125 atoms): 105 to 474 s each on 16 vCPUs (AMD EPYC, Intel Xeon).", "a search for a fragment's poses with the learned potential PET-MAD (101 atoms): 316 s on 16 vCPUs (Intel Xeon).", "a search for a fragment's poses among spectators with the learned potential PET-MAD (125 atoms): 261 s on 16 vCPUs (AMD EPYC).", "r²SCAN+rVV10 single point on a slab in our DFT code, with a search for lower electronic states, 2 runs (120 to 125 atoms): 239 to 361 s each on 16 vCPUs (AMD EPYC, Intel Xeon).", "optB88-vdW single point on a slab in our DFT code, with a search for lower electronic states, 2 runs (120 to 125 atoms): 60 to 70 s each on 16 vCPUs (AMD EPYC).", "RPBE single point on a slab in our DFT code, with a search for lower electronic states, 2 runs (120 to 125 atoms): 45 to 51 s each on 16 vCPUs (AMD EPYC, Intel Xeon).", "rev-vdW-DF2 force constants of an adsorbate by finite differences in our DFT code (125 atoms): 645 s on 16 vCPUs (AMD EPYC)."]}